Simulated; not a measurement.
{"series": "A free film of tetragonal (P4₂/nmc) Hf0.5Zr0.5O2 with (001) faces, 8 layers of cations thick, bare", "what_changes": "the strain", "about": "These values are gathered from the members' own records, and the series may have further members that aren't given here. A pair of members is compared in the methods that have both. The methods disagree on it if two put it in opposite orders, each by more than any stated margin, and it's otherwise too close to tell if one is within that margin. Signs are counted likewise. A percentage is null where the mean size is within the margin. Agreement between methods doesn't show that they're right.", "quantities": [{"quantity": "the film's energy over the compound's usual crystal, in meV per cation", "methods_and_checks": ["Single points, in VASP unless another code is named, on r²SCAN+rVV10 structures that the learned potential PET-MAD searched, at 0 K with static nuclei. One-shot HSE06 is HSE06's energy and levels on r²SCAN+rVV10's orbitals, without self-consistency. r²SCAN+rVV10's bare surface energies, as means over Wulff shapes, against 17 measured on oxides, nearly all by calorimetry on powders: 28% off on average (our mark is 25%), and 7 are too large in size; the changes between them are 79% off (mark 50%), and 37 of 49 go the right way. This missed our marks. The measurements disagree too: monoclinic ZrO2 has 3.45 J/m² by its heat of solution (Radha et al., 2009), and 1.93 by that of adsorbing water (Drazin and Castro, 2015). r²SCAN+rVV10's shifts of the outer atoms, against 18 from diffraction on TiO2, Al2O3, MgO and ZnO: 64% off on average (our mark is 40%), and 12 are too large in size; 16 of 18 have the right sign. This missed our marks. A search with twice the effort, from another seed, found a lower form, by over 0.02 J/m², in 0 of 40 bare films that keep their phase. The largest gain was 0.00 J/m², or 0% of their mean surface energy. The records give the forms so found, but a film with no such start may have missed as much."], "members": [{"member": "at its crystal's own lattice", "r²SCAN+rVV10": 435.5, "r²SCAN": 399.1, "PBEsol": 386.1, "LDA": 426.4, "one-shot HSE06": 385.3, "HSE06": 384.3}, {"member": "with its lattice free", "note": "It has left its phase, as it was cut. The levels' k-mesh misses the film's lowest empty level, so its electron affinity and gap aren't given.", "r²SCAN+rVV10": 340.5, "r²SCAN": 303.7, "PBEsol": 287.4, "LDA": 323.7, "one-shot HSE06": 286.4, "HSE06": 285.9}], "agreement": {"margin": 3.0, "all methods": {"on_each_member's_sign": {"agree": 2, "disagree": 0}, "on_each_pair's_order": {"agree": 1, "disagree": 0}}, "r²SCAN against r²SCAN+rVV10": {"on_each_member's_sign": {"agree": 2, "disagree": 0}, "on_each_pair's_order": {"agree": 1, "disagree": 0}, "mean_difference": -36.6, "mean_absolute_difference_as_percent_of_the_mean_size": 9.4, "mean_absolute_difference_in_changes_between_members_as_percent_of_their_mean_size": 0.4}, "PBEsol against r²SCAN+rVV10": {"on_each_member's_sign": {"agree": 2, "disagree": 0}, "on_each_pair's_order": {"agree": 1, "disagree": 0}, "mean_difference": -51.2, "mean_absolute_difference_as_percent_of_the_mean_size": 13.2, "mean_absolute_difference_in_changes_between_members_as_percent_of_their_mean_size": 3.9}, "LDA against r²SCAN+rVV10": {"on_each_member's_sign": {"agree": 2, "disagree": 0}, "on_each_pair's_order": {"agree": 1, "disagree": 0}, "mean_difference": -13.0, "mean_absolute_difference_as_percent_of_the_mean_size": 3.3, "mean_absolute_difference_in_changes_between_members_as_percent_of_their_mean_size": 8.1}, "one-shot HSE06 against r²SCAN+rVV10": {"on_each_member's_sign": {"agree": 2, "disagree": 0}, "on_each_pair's_order": {"agree": 1, "disagree": 0}, "mean_difference": -52.2, "mean_absolute_difference_as_percent_of_the_mean_size": 13.4, "mean_absolute_difference_in_changes_between_members_as_percent_of_their_mean_size": 4.1}, "HSE06 against r²SCAN+rVV10": {"on_each_member's_sign": {"agree": 2, "disagree": 0}, "on_each_pair's_order": {"agree": 1, "disagree": 0}, "mean_difference": -52.9, "mean_absolute_difference_as_percent_of_the_mean_size": 13.6, "mean_absolute_difference_in_changes_between_members_as_percent_of_their_mean_size": 3.6}}}]}